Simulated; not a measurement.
{"formula": "Ni5Cu", "space_group": "P4/mmm", "property": "magnetic ground state among collinear orders", "method": {"name": "r²SCAN", "program": "dft", "known_error": "On metals of V to Ni other than oxides and halides in our tests, it told rightly whether a magnet has a net moment or is an antiferromagnet in 82 of 96, made strong magnets' net moments 14% too large on average, and gave moments to 13 of 22 that have no magnetic order."}, "notes": ["The moments are spins alone, and a site's is that within a sphere whose radius is about 0.4 of its atom's shortest bond.", "A label such as Ni1 counts that element's sites, in the structure's order.", "Moments that are too large can reverse the polarisation's sign, as they do in iron.", "In our tests r²SCAN made most magnetic metals' net moments too large, a few by over half. A weak moment can be several times too large, and even a large one may not be real."], "caution": "Some of these results are doubtful; see the notes after them.", "structure": {"cell": {"a": 2.469, "c": 10.483}, "sites": [["Ni", "1a", 0, 0, 0], ["Ni", "2g", 0, 0, 0.3281], ["Ni", "2h", 0.5, 0.5, 0.1655], ["Cu", "1d", 0.5, 0.5, 0.5]], "relaxed_in": "r²SCAN", "starting_structure": "a calculated one from the Alexandria database"}, "values": {"magnetic_order": "ferromagnetic", "kind_of_order_is_decided_in_this_method": false, "net_moment_μB_per_formula_unit": 3.44, "magnetisation_T": 0.63, "site_moments_μB": {"Ni1": 0.82, "Ni2": 0.66, "Ni3": 0.82}, "spin_polarisation_at_fermi_level_percent": -73, "list_of_orders": [{"order": "spins opposed in none of the Ni2–Ni3 pairs at 2.44 Å, none of the Ni1–Ni3 pairs at 2.46 Å, none of the Ni3–Ni3 pairs at 3.47 Å and all of the Ni2–Ni2 pairs at 3.60 Å", "energy_meV_per_magnetic_atom": -0.2}, {"order": "parallel spins", "energy_meV_per_magnetic_atom": 0}, {"order": "spins opposed in none of the Ni2–Ni3 pairs at 2.44 Å, half of the Ni1–Ni3 pairs at 2.46 Å, all of the Ni3–Ni3 pairs at 3.47 Å and all of the Ni2–Ni2 pairs at 3.60 Å", "energy_meV_per_magnetic_atom": 30}]}, "ground_state": {"method": "r²SCAN", "program": "dft", "energy_above_hull_meV_per_atom": 24}, "notes_on_the_results": {"notes": ["By their coarse meshes of k-points, the list's energies can be several meV off.", "The polarisation is averaged over about 0.1 eV, and is negative since it favours the minority spin.", "The magnetic order is undecided, since the lowest states are too close to rank with confidence. One of them has opposed spins and no net moment, and the values are for another.", "This is the lowest state found from 32 collinear starts. The list's distances and energies, per Ni, are from rougher runs with fewer k-points, on the structure relaxed from parallel spins. With the full k-points, and relaxed only where that promised a gain, the best other state lies 0.2 meV per Ni higher. The list leaves out further states, from +74 up."]}}